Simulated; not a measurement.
{"formula": "BaCa2Y", "space_group": "P4/mmm", "property": "orbital make-up of the electronic states", "method": {"name": "r²SCAN, with Löwdin's projections of the states", "program": "our DFT code", "known_error": "In our tests on 61 crystals, our DFT code and VASP agreed within 0.05 eV on a centre and 1 point on a share nine times in ten, but another choice of orbitals often changes a share by 10 to 60% of itself, and typically moves a centre by 0.1 eV, or by 0.3 for an early metal's d and 0.7 for a metal's p."}, "notes": ["Our DFT code projects the states on free atoms' orbitals, made orthogonal by Löwdin's method, and our own script averages over energy, so counts and shares are approximate."], "caution": "The crystal's structure or ground state is in some doubt; see the notes after the results.", "structure": {"cell": {"a": 4.325, "c": 9.552}, "sites": [["Ba", "1a", 0, 0, 0], ["Ca", "2h", 0.5, 0.5, 0.292], ["Y", "1b", 0, 0, 0.5]], "relaxed_in": "r²SCAN", "starting_structure": "a calculated one from the Alexandria database"}, "values": {"filled_shells": null, "shares_at_the_fermi_level_percent": null}, "ground_state": {"method": "r²SCAN", "program": "our DFT code", "energy_above_hull_meV_per_atom": 115, "magnetic_order": "antiferromagnetic"}, "notes_on_the_results": {"notes": ["A run for this analysis departs from the ground state's: a moment differs by 0.33 μB. So one of the two isn't converged, or they are in different states. For that reason its figures, which follow, don't count as the crystal's values. Filled states per atom, of the shells that this analysis covers, with their centre, and in brackets their mean energies around the 10% and the 90% mark: Ba 5p, 6.0 electrons at −14.44 eV (−14.62 to −14.32); Y 4d, 2.3 electrons at −0.57 eV (−1.45 to −0.10). Energies are from the Fermi level, and states are counted down to −17 eV. A shell may have gaps between its marks, and a little weight in a distant band can pull either one far out. The d shell of Y is wide enough to take in part of its neighbours' states, so its count can be too high.", "A run for this analysis departs from the ground state's: a moment differs by 0.33 μB. So one of the two isn't converged, or they are in different states. For that reason its figures, which follow, don't count as the crystal's values. States at the Fermi level, per eV and per atom of each element: Ba 5d 1.258, Ca 3d 0.407 and Y 4d 1.248. So the states there are 33% Ba 5d, 21% Ca 3d, 32% Y 4d and 14% in other orbitals. The d shells of Ba, Ca and Y are wide enough to take in part of their neighbours' states, so their shares can be too high. All the states, of both spins, per eV and atom: 0.961 at the Fermi level. Below it they average 1.290 over 0.3 eV and 1.026 over 1.5 eV, and above it 1.530 and 1.698. Within 1.5 eV of the Fermi level, and averaged over about 0.1 eV, that density is highest (2.23) at +1.10 eV. It is lowest (0.69) at −1.40 eV.", "The remaining notes are on the crystal's structure and ground state.", "Only some starts reach its moments, and DFT often gives such a metal moments that the real one lacks, so this one's may not be real.", "In its magnetic order, a distortion strains the crystal by up to 0.3%, which is averaged out in the structure that is given."]}, "run_times": {"this_property": ["Our DFT code, r²SCAN single point with density of states, 8 runs (8 atoms, 1,215-point k-mesh for the density of states, spin-polarised): from 40 s (200 k-points) to 2.0 min (637 k-points) on 16 vCPUs (AMD EPYC), summing to 9.9 min.", "Of these, the runs added for the analysis of the shells (methods run: r²SCAN) used 78 vCPU-minutes.", "Of these, the runs added for the analysis of the Fermi level (methods run: r²SCAN) used 81 vCPU-minutes.", "A calculation may also rest on runs that weren't added for it."]}}